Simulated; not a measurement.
{"material": "amorphous Si₆₂B₂₈Ca₁₀ oxynitride with 58% N", "family": "silicate glasses and oxynitrides", "design": {"base": "Si", "second": "Ca", "second_percent": 10, "third": "B", "third_percent": 28, "fourth": null, "fourth_percent": 0, "nitrogen": 58}, "nominal_atomic_percent": {"B": 11.84, "Ca": 4.23, "N": 33.47, "O": 24.24, "Si": 26.22}, "method": "The learned potential PET-MAD-S 1.6 cooled 6 melts of about 102 atoms (starting temperature 3600 to 4400 K) at 99 to 120 K/ps, with its pressure corrected to DFT's, to 45% of their starting temperature, and then to 300 K in a few ps. r²SCAN+rVV10 then relaxed each glass's atoms and volume at 0 K. Springs kept the hot anions from pairing. So fast a quench leaves more disorder than a real glass has, and the composition may really crystallise or unmix. VASP then calculated the cells in r²SCAN+rVV10 at one k-point, without spin. A cell counts as relaxed if no force is over 0.15 eV/Å. A learned potential proposes how the ions follow a strain or a field, and directions in which it slides are pinned. That can leave one cell's modulus a fifth too high. The moduli are Voigt's averages, an upper bound. Neighbours are counted within 1.32 times the cation's usual distance to its three nearest anions, and their means are over the cations. The mean bond length averages each kind of bond's median. The formation energy is from the elements' crystals and molecules, whose runs had their own cutoff and k-meshes, with no correction. The electrons' responses are plain r²SCAN's. The spectrum is of independent electrons on a finer mesh, with the empty bands raised by HSE06's shift. Tauc's line is fitted where α is 30,000 to 200,000 per cm, and no gap is given where it ends well below the cells' lowest transitions. The index is at 633 nm, from ε∞ in a finite field, with that spectrum's dispersion.", "check_against_measurements": {"summary": "Against measurements on dense films and bulk glasses of oxides and oxynitrides, this method's mean error, and its root-mean-square error in a change, were: density 1% low and 5% (45 cases); Young's modulus 18% low and 21% (29 cases); index 1% high and 3% (34 cases); dielectric constant κ 3% low and 37% (76 cases); Tauc gap 13% low and 23% (31 cases, and 1 with no value). Over amorphous materials of all sorts, they were 1% high and 2% for 50 bond lengths, and 1% high and 13% for 53 coordination numbers. No formation energy or thermal conductivity was compared.", "properties": {"density": {"bar": "met", "least_change_taken_as_resolved": "12%"}, "Young's modulus": {"bar": "missed, with an error in a change of 21% (23% among films), against a bar of 11% and 64% for predicting no change", "least_change_taken_as_resolved": "26%"}, "refractive index": {"bar": "missed, with an error in a change of 4.1% among films, against a bar of 3.5% and 19% for predicting no change", "least_change_taken_as_resolved": "7%"}, "dielectric constant κ": {"bar": "missed, with an error in a change of 37% (45% among films), against a bar of 15% and 90% for predicting no change", "least_change_taken_as_resolved": "57%"}, "Tauc gap": {"bar": "missed, with an error in a change of 23%, against a bar of 9% and 39% for predicting no change", "least_change_taken_as_resolved": "26%"}, "mean bond length": {"bar": "missed, with an error in a change of 2.7% among films, against a bar of 2% and 22% for predicting no change", "least_change_taken_as_resolved": "4%"}, "mean coordination number": {"bar": "missed, with an error in a change of 13% (15% among films), against a bar of 10% and 69% for predicting no change", "least_change_taken_as_resolved": "17%"}}}, "caution": "Some of these results are doubtful; see the notes after them.", "density_g_per_cm3": {"mean": 2.583, "standard_error": 0.044, "cells": 6}, "youngs_modulus_gpa": {"mean": 130.399, "standard_error": 6.623, "cells": 6}, "refractive_index": {"mean": 1.785, "standard_error": 0.012, "cells": 4}, "static_dielectric_constant": {"mean": 6.951, "standard_error": 0.141, "cells": 4}, "tauc_gap_ev": {"mean": 4.749, "standard_error": 0.073, "cells": 4}, "mean_coordination": {"mean": 3.899, "standard_error": 0.044, "cells": 6}, "mean_bond_length_angstrom": {"mean": 1.763, "standard_error": 0.009, "cells": 6}, "formation_energy_ev_per_atom": {"mean": -1.774, "standard_error": 0.002, "cells": 6}, "reuss_lower_bound_on_youngs_modulus_gpa": 121.021, "neighbours": {"B": {"N": {"number": 2.181, "median_distance_angstrom": 1.452}, "O": {"number": 0.778, "median_distance_angstrom": 1.385}}, "Ca": {"N": {"number": 3.038, "median_distance_angstrom": 2.471}, "O": {"number": 2.808, "median_distance_angstrom": 2.52}}, "N": {"B": {"number": 0.77, "median_distance_angstrom": 1.452}, "Ca": {"number": 0.387, "median_distance_angstrom": 2.471}, "Si": {"number": 2.0, "median_distance_angstrom": 1.731}}, "O": {"B": {"number": 0.378, "median_distance_angstrom": 1.385}, "Ca": {"number": 0.493, "median_distance_angstrom": 2.52}, "Si": {"number": 1.574, "median_distance_angstrom": 1.645}}, "Si": {"N": {"number": 2.55, "median_distance_angstrom": 1.731}, "O": {"number": 1.456, "median_distance_angstrom": 1.645}}}, "spectrum": {"note": "Near and below the gap it includes the defect states that so fast a quench leaves.", "photon_energy_ev": [3.7, 4.2, 4.7, 5.2, 5.7, 6.2, 6.7, 7.2, 7.7], "epsilon_2": [0.0, 0.006, 0.029, 0.101, 0.334, 0.627, 0.949, 1.481, 1.969]}, "notes_on_the_results": {"known_limit": "Over the 6 cells of amorphous Si₆₂B₂₈Ca₁₀ oxynitride with 58% N, 7 of the 72 B atoms have only two neighbours. The learned potential's fast quench often leaves such atoms, so boron's coordination here, and the properties that depend on it, needn't be a real glass's.", "remarks": ["HSE06's highest filled and lowest empty levels at Γ, which may be a defect's, lie 4.46, 4.54, 4.68, 3.84 eV apart in the cells. It puts the six levels on each side of the gap 0.94 eV further apart, on average, than r²SCAN does.", "Tauc's line is fitted to the cells' mean r²SCAN spectrum of independent electrons, raised by that much, where α is 30,000 to 200,000 cm⁻¹. α first reaches 10,000 cm⁻¹ at 5.15 eV and 100,000 cm⁻¹ at 6.30 eV.", "The cells' own indices are 1.815, 1.775, 1.789, 1.759, and those cells' mean density is 2.576 g/cm³."]}, "run_times": ["melt and quench on the learned potential PET-MAD-S 1.6 (with VASP's single points, to correct its pressure), 6 runs (101 to 102 atoms): 5,430 to 7,008 s each on 4 vCPUs (AMD EPYC).", "r²SCAN+rVV10 relaxation in VASP, 6 runs (101 to 102 atoms): 350 to 655 s each on 16 vCPUs (AMD EPYC, Intel Xeon).", "r²SCAN response to a field in VASP, 4 runs (101 to 102 atoms): 1,300 to 1,576 s each on 16 vCPUs (AMD EPYC, Intel Xeon).", "r²SCAN+rVV10 force constants in VASP, 4 runs (101 to 102 atoms): 438 to 609 s each on 16 vCPUs (AMD EPYC, Intel Xeon).", "r²SCAN+rVV10 elastic constants in VASP, 6 runs (101 to 102 atoms): 497 to 1,088 s each on 16 vCPUs (AMD EPYC, Intel Xeon).", "HSE06 levels in VASP, 4 runs (101 to 102 atoms): 98 to 157 s each on 16 vCPUs (AMD EPYC).", "r²SCAN optical spectrum in VASP, 4 runs (101 to 102 atoms): 353 to 1,262 s each on 16 vCPUs (AMD EPYC, Intel Xeon)."]}